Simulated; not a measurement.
{"formula": "In2P2O7", "space_group": "P2_1/c", "property": "large polarons", "method": {"name": "r²SCAN, by Fröhlich's model and Feynman's solution of it, from the band masses, the Born charges and the vibrations at Γ", "program": "dft", "known_error": "In our tests on six simple semiconductors and halides, the electrons' coupling lay within 20% of the value that follows from measurements in five (listed by Devreese, arXiv:cond-mat/0004497) and was half of it in CuCl (whose measured phonon we took from memory), and holes, edges of d or f bands and compounds of Pb, Bi or Po weren't tested."}, "notes": ["Spin–orbit coupling is left out. Where an edge is made of the levels of In, other than s levels, it can change that carrier's mass severalfold, and the other values change with the mass.", "Masses are in electron masses, at the polar phonons' energy from each band edge, and α is the Fröhlich coupling. The model leaves out short-range forces, which can trap a carrier whatever its α.", "Here k is in the reciprocal vectors of the cell that is given.", "The remaining notes are on the crystal's structure and ground state.", "The gap in r²SCAN is typically 20 to 30% too narrow, by our tests."], "caution": "Some of these results are doubtful; see the notes after them.", "structure": {"cell": {"a": 7.539, "b": 10.484, "c": 8.503, "beta": 106.08}, "sites": [["In", "4e", 0.1678, 0.1802, 0.0634], ["In", "4e", 0.2385, 0.5996, 0.2594], ["P", "4e", 0.1324, 0.5973, 0.8265], ["P", "4e", 0.4378, 0.6372, 0.6902], ["O", "4e", 0.0113, 0.0055, 0.221], ["O", "4e", 0.0743, 0.729, 0.7517], ["O", "4e", 0.1357, 0.5911, 0.0028], ["O", "4e", 0.3144, 0.6069, 0.5213], ["O", "4e", 0.3387, 0.5704, 0.8158], ["O", "4e", 0.3711, 0.0788, 0.77], ["O", "4e", 0.4553, 0.7211, 0.2322]], "relaxed_in": "r²SCAN", "starting_structure": "a measured one from the Crystallography Open Database"}, "values": {"electron_frohlich_coupling": 6.11, "electron_polaron_binding_meV": null, "electron_polaron_mass_m_e": null, "hole_frohlich_coupling": 15.1, "hole_polaron_binding_meV": null, "hole_polaron_mass_m_e": null, "mean_longitudinal_polar_phonon_meV": 32}, "ground_state": {"method": "r²SCAN", "program": "dft", "energy_above_hull_meV_per_atom": 40, "magnetic_order": "none"}, "notes_on_the_results": {"notes": ["ε∞ is 3.10 and ε₀ is 15.3, and 1/ε∞ − 1/ε₀, as a mean over directions, is 0.257. The longitudinal polar modes that screen most lie between 9 and 146 meV. One mean stands for them only roughly.", "Electrons, at a point near k = (0.5, 0.29, 0): the conductivity mass is 1.0, and α uses ⟨√m⟩² = 1.0. Summed over the polar modes, α is 6.11, and with a mean phonon of 32 meV the length √(ħ/2mω) is 10.7 Å. The polaron is bound by 220 meV, and its mass is 7.6. The polaron's binding and mass count as no value, since so strongly coupled a carrier may well trap itself and hop, which a large polaron's model doesn't describe. Another valley at a point near k = (0.02, 0, 0.18), 0.15 eV further from the gap, is left out.", "Holes, at the zone-boundary point k = (0.5, 0, 0): the conductivity mass is 5.7, and α uses ⟨√m⟩² = 6.4. Summed over the polar modes, α is 15.14, and with a mean phonon of 32 meV the length √(ħ/2mω) is 4.3 Å. The polaron is bound by 871 meV, and its mass is 9700. With the band's anisotropy, the coupling is taken to add to the polaron's mass as α = 17.81 would in a round band. By direction and band, the masses run from about 3.6 to 16 or more, so one mass stands for them only roughly. The polaron's binding and mass count as no value, since so strongly coupled a carrier may well trap itself and hop, which a large polaron's model doesn't describe.", "The lowest vibration at Γ, at 20 cm⁻¹, is too near zero to tell whether the crystal would distort."]}, "run_times": {"this_property": ["r²SCAN DFPT Γ-point phonons, permittivity and Born charges with their ground state (44 atoms, 20 k-points, further k-points of its own for the field's response): 2.4 min on 16 vCPUs (AMD EPYC).", "r²SCAN single point with band energies, 6 runs (44 atoms, 20 k-points): from 11 s (bands at 1 k-point) to 66 s (bands at 105 k-points) on 16 vCPUs (Intel Xeon), summing to 3.1 min.", "Together these used 87 vCPU-minutes."]}}